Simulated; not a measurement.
{"formula": "Cs3Ho2Br9", "space_group": "R-3c", "property": "phonon spectrum", "method": {"name": "harmonic phonons by finite displacements in r²SCAN+rVV10", "program": "Our DFT code for the forces and phonopy 4.13 for the interpolation, with our own scripts for the force constants and sums", "known_error": "In our tests of r²SCAN on insulators without moments, the highest optical frequency at Γ, without any longitudinal shift, was typically 1.3% from the measured one (91 crystals) and the entropy at 298 K 1.2% (62), with nine in ten within about 6 and 4%, but one soft polar mode was 30% too low."}, "notes": ["The force constants are from frozen waves at 4 distinct wavevectors, on a superlattice that is at least 20 Å across.", "The LO–TO splitting is from Born charges and ε∞ found by perturbation theory in our DFT code with r²SCAN.", "The optical frequencies at Γ are without the shift of the longitudinal modes.", "The sums over the modes are given whether or not the crystal survives to each temperature, and leave out anharmonicity and thermal expansion.", "The sums also lack the part of the 4f electrons that are held in the core.", "An instability between the calculated wavevectors could be missed, as could a weak one to a uniform strain.", "The Debye temperature is that of a Debye spectrum with the same mean frequency, and can lie far from the usual one, which rests on the sound waves.", "The dispersion's lines are in the reciprocal axes of the conventional cell, and run from Γ up to the wave that doubles the primitive cell. A point with * is interpolated, which is least sure for the lowest branches, and can make a real mode imaginary. At ζ = 0 the longitudinal modes have their shift for that direction.", "Wavevectors q are in the reciprocal axes of the conventional cell.", "Our tests of these vibrations against measurement had no crystal with a partly filled 4f shell in the core.", "The remaining notes are on the crystal's structure and ground state.", "Ho is calculated as trivalent, with its 4f electrons held in the core, so their moment and levels are left out. Its PAW file is pslibrary's, regenerated with an added f projector that was set by agreement with VASP.", "The gap in r²SCAN+rVV10 is usually too narrow, but the 4f levels that are left out, above all Pr's and Tb's, can really lie inside a wide gap, and make the real one narrower still."], "values": {"has_imaginary_modes": false, "highest_frequency_cm-1": 211, "optical_frequencies_at_gamma_cm-1": [25, 30, 33, 33, 38, 38, 39, 39, 39, 40, 42, 42, 44, 45, 45, 46, 48, 48, 48, 49, 49, 50, 50, 52, 52, 52, 53, 56, 56, 56, 58, 58, 58, 59, 59, 59, 64, 64, 68, 68, 68, 71, 71, 73, 73, 75, 75, 76, 77, 77, 84, 92, 92, 94, 94, 94, 94, 117, 117, 118, 118, 135, 135, 138, 138, 141, 145, 162, 164, 177, 179, 184, 184, 189, 189, 194, 194, 194, 197, 197, 199], "highest_longitudinal_frequency_at_gamma_cm-1": 211, "frequencies_at_zone_boundary_cm-1": {"q = (0, 1/2, 1)": [20, 26, 26, 27, 28, 31, 32, 34, 37, 38, 39, 39, 40, 41, 42, 43, 43, 43, 45, 46, 46, 48, 48, 48, 50, 50, 51, 51, 53, 54, 54, 56, 57, 57, 58, 59, 60, 60, 62, 64, 66, 67, 67, 70, 70, 71, 72, 75, 75, 76, 76, 77, 79, 85, 88, 92, 94, 94, 95, 95, 117, 117, 117, 117, 135, 135, 137, 141, 143, 151, 162, 163, 180, 181, 183, 185, 186, 191, 191, 193, 196, 198, 198, 211], "q = (1/2, 0, 1/2)": [21, 21, 22, 22, 33, 33, 34, 34, 36, 36, 40, 40, 41, 41, 42, 42, 44, 44, 44, 44, 45, 45, 47, 47, 51, 51, 52, 52, 53, 53, 55, 55, 58, 58, 61, 61, 61, 61, 64, 64, 65, 65, 67, 67, 70, 70, 73, 73, 75, 75, 78, 78, 81, 81, 92, 92, 94, 94, 95, 95, 117, 117, 118, 118, 136, 136, 138, 138, 146, 146, 163, 163, 180, 180, 184, 184, 190, 190, 192, 192, 196, 196, 206, 206], "q = (0, 0, 3/2)": [27, 27, 28, 28, 28, 28, 36, 36, 36, 36, 37, 37, 40, 40, 40, 40, 44, 44, 46, 46, 46, 46, 47, 47, 50, 50, 53, 53, 53, 53, 56, 56, 56, 56, 57, 57, 65, 65, 65, 65, 65, 65, 67, 67, 72, 72, 72, 72, 76, 76, 76, 76, 80, 80, 91, 91, 94, 94, 94, 94, 117, 117, 117, 117, 137, 137, 137, 137, 147, 147, 162, 162, 184, 184, 184, 184, 184, 184, 196, 196, 201, 201, 201, 201]}, "dispersion_cm-1": {"(ζ, 0, 0)": {"ζ = 0": [0, 0, 0, 25, 30, 33, 33, 39, 39, 39, 39, 39, 40, 42, 42, 44, 45, 45, 46, 48, 48, 48, 49, 49, 50, 50, 52, 52, 53, 56, 56, 56, 58, 58, 58, 59, 59, 59, 63, 64, 65, 68, 68, 68, 71, 71, 73, 73, 75, 75, 76, 77, 80, 84, 92, 92, 94, 94, 94, 96, 117, 117, 118, 118, 135, 135, 138, 139, 141, 145, 162, 164, 177, 179, 184, 184, 189, 193, 194, 194, 197, 197, 199, 211], "ζ = 3/4*": [19, 22, 24, 29, 31, 33, 33, 35, 36, 36, 37, 40, 40, 41, 41, 42, 43, 43, 45, 45, 46, 46, 48, 49, 49, 50, 51, 53, 53, 53, 55, 56, 56, 57, 58, 60, 61, 62, 63, 64, 67, 68, 68, 69, 71, 71, 72, 72, 75, 76, 77, 77, 78, 85, 88, 93, 93, 94, 94, 95, 117, 117, 117, 117, 136, 136, 137, 139, 143, 152, 162, 163, 180, 182, 183, 185, 186, 190, 192, 194, 196, 199, 200, 208], "ζ = 3/2": [20, 26, 26, 27, 28, 31, 32, 34, 37, 38, 39, 39, 40, 41, 42, 43, 43, 43, 45, 46, 46, 48, 48, 48, 50, 50, 51, 51, 53, 54, 54, 56, 57, 57, 58, 59, 60, 60, 62, 64, 66, 67, 67, 70, 70, 71, 72, 75, 75, 76, 76, 77, 79, 85, 88, 92, 94, 94, 95, 95, 117, 117, 117, 117, 135, 135, 137, 141, 143, 151, 162, 163, 180, 181, 183, 185, 186, 191, 191, 193, 196, 198, 198, 211]}, "(ζ, ζ, 0)": {"ζ = 0": [0, 0, 0, 25, 30, 33, 33, 39, 39, 39, 39, 39, 40, 42, 42, 44, 45, 45, 46, 48, 48, 48, 49, 49, 50, 50, 52, 52, 53, 56, 56, 56, 58, 58, 58, 59, 59, 59, 63, 64, 65, 68, 68, 68, 71, 71, 73, 73, 75, 75, 76, 77, 80, 84, 92, 92, 94, 94, 94, 96, 117, 117, 118, 118, 135, 135, 138, 139, 141, 145, 162, 164, 177, 179, 184, 184, 189, 193, 194, 194, 197, 197, 199, 211], "ζ = 1/3*": [16, 21, 26, 28, 29, 33, 34, 34, 36, 38, 39, 39, 39, 42, 42, 43, 43, 44, 44, 44, 46, 47, 47, 49, 50, 51, 52, 52, 54, 55, 55, 55, 56, 57, 59, 60, 61, 62, 63, 63, 64, 67, 67, 69, 70, 71, 72, 73, 75, 76, 76, 78, 79, 85, 88, 92, 94, 94, 95, 95, 117, 117, 117, 118, 135, 136, 138, 140, 142, 149, 162, 163, 179, 181, 185, 185, 186, 189, 191, 192, 196, 199, 200, 211], "ζ = 1/2": [20, 26, 26, 27, 28, 31, 32, 34, 37, 38, 39, 39, 40, 41, 42, 43, 43, 43, 45, 46, 46, 48, 48, 48, 50, 50, 51, 51, 53, 54, 54, 56, 57, 57, 58, 59, 60, 60, 62, 64, 66, 67, 67, 70, 70, 71, 72, 75, 75, 76, 76, 77, 79, 85, 88, 92, 94, 94, 95, 95, 117, 117, 117, 117, 135, 135, 137, 141, 143, 151, 162, 163, 180, 181, 183, 185, 186, 191, 191, 193, 196, 198, 198, 211]}, "(0, 0, ζ)": {"ζ = 0": [0, 0, 0, 25, 30, 33, 33, 39, 39, 39, 39, 39, 40, 42, 42, 44, 45, 45, 47, 48, 48, 48, 49, 49, 50, 50, 52, 52, 52, 55, 56, 56, 56, 58, 58, 59, 59, 59, 59, 63, 64, 68, 68, 71, 71, 73, 73, 75, 75, 76, 77, 77, 77, 84, 92, 92, 94, 94, 94, 94, 117, 117, 118, 118, 135, 135, 138, 138, 145, 156, 162, 164, 179, 184, 184, 189, 189, 192, 194, 194, 194, 197, 197, 199], "ζ = 3/4*": [15, 15, 22, 28, 32, 35, 35, 35, 35, 35, 38, 38, 41, 41, 42, 43, 43, 43, 45, 47, 47, 47, 49, 49, 50, 51, 51, 52, 52, 54, 54, 54, 57, 57, 57, 57, 62, 63, 63, 67, 67, 68, 68, 69, 71, 71, 73, 73, 75, 75, 78, 78, 78, 84, 89, 93, 93, 94, 94, 94, 117, 117, 117, 117, 136, 136, 138, 138, 142, 154, 162, 163, 180, 183, 183, 188, 188, 189, 193, 193, 195, 198, 202, 202], "ζ = 3/2": [27, 27, 28, 28, 28, 28, 36, 36, 36, 36, 37, 37, 40, 40, 40, 40, 44, 44, 46, 46, 46, 46, 47, 47, 50, 50, 53, 53, 53, 53, 56, 56, 56, 56, 57, 57, 65, 65, 65, 65, 65, 65, 67, 67, 72, 72, 72, 72, 76, 76, 76, 76, 80, 80, 91, 91, 94, 94, 94, 94, 117, 117, 117, 117, 137, 137, 137, 137, 147, 147, 162, 162, 184, 184, 184, 184, 184, 184, 196, 196, 201, 201, 201, 201]}}, "density_of_states": {"bin_width_cm-1": 20, "percent_of_modes": [1, 13, 28, 20, 9, 5, 5, 3, 3, 11, 2]}, "mean_frequency_cm-1": 87, "mean_frequency_by_element_cm-1": {"Cs": 46, "Ho": 110, "Br": 96}, "debye_temperature_of_the_mean_frequency_K": 167, "widest_gap_cm-1": 21, "branch_groups": [{"branches": 60, "range_cm-1": [0, 96], "kinetic_energy_percent": {"Br": 58, "Cs": 30, "Ho": 12}}, {"branches": 4, "range_cm-1": [117, 118], "kinetic_energy_percent": {"Br": 98}}, {"branches": 6, "range_cm-1": [135, 156], "kinetic_energy_percent": {"Br": 86, "Ho": 14}}, {"branches": 2, "range_cm-1": [162, 164], "kinetic_energy_percent": {"Br": 89, "Ho": 11}}, {"branches": 12, "range_cm-1": [177, 211], "kinetic_energy_percent": {"Br": 67, "Ho": 33}}], "zero_point_energy_meV_per_atom": 16.2, "vibrational_free_energy_meV_per_atom": {"50 K": 14, "100 K": 3, "200 K": -32, "298 K": -80, "600 K": -271, "1000 K": -584}, "vibrational_entropy_J_per_K_mol_atoms": {"50 K": 12.9, "100 K": 25.9, "200 K": 41.7, "298 K": 51.4, "600 K": 68.6, "1000 K": 81.3}, "isochoric_heat_capacity_J_per_K_mol_atoms": {"50 K": 15.8, "100 K": 21.3, "200 K": 23.9, "298 K": 24.5, "600 K": 24.8, "1000 K": 24.9}, "isochoric_specific_heat_at_298_K_J_per_g_K": 0.236, "mean_on_site_force_constant_N_per_m": {"Cs": 18, "Ho": 159, "Br": 56}, "rms_displacement_along_one_axis_at_298_K_Å": {"Cs": 0.183, "Ho": 0.135, "Br": 0.17}, "rms_displacement_along_one_axis_at_0_K_Å": {"Cs": 0.054, "Ho": 0.039, "Br": 0.056}, "rms_displacement_by_axis_at_298_K_Å": {"Cs": {"c": 0.189, "perpendicular to c": 0.179}, "Ho": {"c": 0.143, "perpendicular to c": 0.13}, "Br": {"c": 0.174, "perpendicular to c": 0.167}}}, "structure": {"cell": {"a": 13.473, "c": 19.093}, "sites": [["Cs", "18e", 0.3381, 0, 0.25], ["Ho", "12c", 0, 0, 0.1496], ["Br", "18e", 0.8411, 0, 0.25], ["Br", "36f", 0.0061, 0.1794, 0.4154]], "relaxed_in": "r²SCAN+rVV10", "starting_structure": "a measured one from the Crystallography Open Database"}, "ground_state": {"method": "r²SCAN+rVV10", "program": "our DFT code", "energy_above_hull_meV_per_atom": 0, "magnetic_order_without_4f_moments": "none"}, "notes_on_the_results": {"notes": ["The zone's boundary is listed only where a wave doubles the cell. The softest mode there has 61% of its kinetic energy on Br and 32% on Ho, and moves the atoms mostly along c."]}, "run_times": {"this_property": ["Our DFT code, r²SCAN+rVV10 single point (28 atoms, 16 k-points): 36 s on 4 vCPUs (AMD EPYC).", "Our DFT code, r²SCAN+rVV10 single point, 68 runs: from 18 s (28 atoms, 16 k-points) to 51 s (56 atoms, 8 k-points) on 16 vCPUs, summing to 37 min.", "Our DFT code, r²SCAN DFPT permittivity and Born charges with their ground state (28 atoms, 3×3×3 k-mesh): 4.1 min on 16 vCPUs (AMD EPYC).", "phonopy, phonon spectrum and thermal properties from given force constants (28 atoms): 6 s on 4 vCPUs (AMD EPYC).", "phonopy, phonon density of states from given force constants (28 atoms): 4 s on 4 vCPUs (AMD EPYC).", "phonopy, phonon dispersion from given force constants (28 atoms): 3 s on 4 vCPUs (AMD EPYC).", "Together these used 11 vCPU-hours."]}}